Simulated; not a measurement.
{"formula": "Na2S5", "space_group": "Pnma", "property": "elastic stiffness", "method": {"name": "r²SCAN, from the stresses under strains of about 1% with the atoms relaxed, at 0 K", "program": "dft", "known_error": "In our tests of r²SCAN on semiconductors and insulators without moments, the bulk modulus was typically 6% from the measured one (167 crystals), and the shear modulus 4%, mostly too high (57)."}, "notes": ["The constants are the independent ones, in Voigt's notation, with x along a and y in the plane of a and b.", "The first three moduli are a polycrystal's, as Hill's means of Reuss's and Voigt's bounds, and they give the sound speeds and the Debye temperature. The hydrostatic bulk modulus is a single crystal's, in the limit of zero pressure. The minimum conductivity is Cahill's estimate of what vibrations alone would carry in the same solid fully disordered, at high temperature, and isn't the crystal's.", "An elastically stable crystal can still have unstable vibrations.", "The remaining notes are on the crystal's structure and ground state.", "The gap in r²SCAN is typically 20 to 30% too narrow, by our tests."], "structure": {"cell": {"a": 7.689, "b": 14.558, "c": 5.806}, "sites": [["Na", "4a", 0, 0, 0], ["Na", "4c", 0.0542, 0.25, 0.2085], ["S", "4c", 0.3591, 0.25, 0.7252], ["S", "8d", 0.0424, 0.6342, 0.3877], ["S", "8d", 0.2031, 0.6027, 0.6617]], "relaxed_in": "r²SCAN", "starting_structure": "a measured one from the Crystallography Open Database"}, "values": {"bulk_modulus_GPa": 19.7, "shear_modulus_GPa": 10.7, "young_modulus_GPa": 27.2, "poisson_ratio": 0.27, "elastically_stable": true, "elastic_constants_GPa": {"C11": 31.2, "C12": 10.0, "C13": 15.1, "C22": 38.4, "C23": 13.9, "C33": 30.3, "C44": 14.1, "C55": 9.9, "C66": 10.6}, "density_g_per_cm3": 2.11, "hydrostatic_bulk_modulus_GPa": 19.7, "bulk_modulus_bounds_GPa": [19.7, 19.7], "shear_modulus_bounds_GPa": [10.4, 11.0], "universal_anisotropy_index": 0.26, "bulk_over_shear_modulus": 1.84, "young_moduli_along_x_y_z_GPa": [23.4, 31.6, 20.7], "linear_compressibilities_along_x_y_z_per_TPa": [19.2, 15.1, 16.5], "longitudinal_sound_speed_km_per_s": 4.02, "transverse_sound_speed_km_per_s": 2.25, "mean_sound_speed_km_per_s": 2.51, "debye_temperature_K": 262, "minimum_lattice_thermal_conductivity_W_per_m_K": 0.58}, "measured": ["Measured: density 2.08 g/cm³."], "ground_state": {"method": "r²SCAN", "program": "dft", "energy_above_hull_meV_per_atom": 0, "magnetic_order": "none"}, "run_times": {"this_property": ["r²SCAN relaxation in a fixed cell for the elastic constants, 7 runs (28 atoms, 36 k-points): from 12 s (2 steps) to 31 s (7 steps) on 16 vCPUs (AMD EPYC), summing to 2.9 min."]}}